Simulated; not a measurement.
{"formula": "AgV2F12", "space_group": "P-1", "property": "dielectric response", "method": {"name": "r²SCAN+rVV10 finite displacements for the vibrations and the Born charges, by forces and Berry phases, and HSE06 perturbation theory for the electronic permittivity, at 0 K, in its magnetic order", "program": "dft", "known_error": "In our tests of this method on magnetic insulators in which HSE06 gave a value, most of them with a U, the electronic permittivity was typically 5% from the measured one (12 crystals, whose mean errors reached 10%), and the static one typically 7% (15, many measured at room temperature, whose mean errors reached 21%), but no tested crystal was made of layers or chains or had a moment on a 4d or 5d metal."}, "notes": ["Perturbation theory here doesn't take r²SCAN with spin, so the electronic permittivity is HSE06's, on the same structure.", "The indices and the reflectance, at normal incidence, hold well below the gap and above the vibrations, and the polarisability is by Clausius and Mossotti's relation. A single permittivity is a mean over directions, and the single index and the reflectance follow from the mean electronic permittivity. The principal indices are listed lowest first, and the birefringence is their spread.", "Tensors have x along a and y in the plane of a and b, and a Born tensor is that of the atom at its site's listed position, with a row for each direction of the field. An element's sites are numbered in the structure's order.", "The listed frequencies are harmonic, at Γ and transverse, with each degenerate set given once. Stability away from Γ wasn't calculated.", "The remaining notes are on the crystal's structure and ground state.", "Without a U, the gap in r²SCAN+rVV10 of a compound with moments on an open d shell can be several times too narrow.", "r²SCAN+rVV10 can choose the wrong magnetic order, or give one to a crystal that really has none."], "caution": "Some of these results are doubtful; see the notes after them.", "values": {"static_permittivity": 6.38, "electronic_permittivity": 2.77, "ionic_permittivity": 3.61, "refractive_index": 1.66, "principal_refractive_indices": [1.59, 1.689, 1.71], "birefringence": 0.119, "reflectance_below_the_gap": 0.062, "electronic_polarisability_Å3_per_formula_unit": 17.0, "static_permittivity_tensor": [[5.8, 1.38, -0.74], [1.38, 7.67, 0.04], [-0.74, 0.04, 5.68]], "electronic_permittivity_tensor": [[2.74, 0.08, -0.15], [0.08, 2.89, 0.06], [-0.15, 0.06, 2.68]], "born_charges_e": [{"site": "Ag", "mean": 2.35, "tensor": [[2.22, 0.26, -0.03], [0.18, 2.92, 0.12], [-0.6, 0.12, 1.92]]}, {"site": "V", "mean": 5.17, "tensor": [[4.97, 0.06, -0.78], [0.54, 5.31, -0.12], [0.22, 0.16, 5.24]]}, {"site": "F1", "mean": -0.89, "tensor": [[-1.25, 0.62, 0.07], [0.55, -0.95, -0.04], [-0.14, 0.08, -0.48]]}, {"site": "F2", "mean": -0.89, "tensor": [[-0.67, -0.44, -0.17], [-0.5, -1.16, -0.4], [-0.4, -0.66, -0.84]]}, {"site": "F3", "mean": -1.2, "tensor": [[-1.12, -0.61, 0.92], [-0.62, -1.05, 0.95], [0.54, 0.57, -1.44]]}, {"site": "F4", "mean": -0.96, "tensor": [[-0.65, -0.25, 0.53], [-0.25, -0.65, 0.38], [0.54, 0.55, -1.58]]}, {"site": "F5", "mean": -1.25, "tensor": [[-0.66, -0.32, -0.19], [-0.45, -1.92, -1.11], [-0.26, -0.84, -1.15]]}, {"site": "F6", "mean": -1.16, "tensor": [[-1.74, 0.81, -0.36], [0.64, -1.03, 0.29], [-0.2, 0.09, -0.71]]}], "infrared_active_frequencies_cm-1": [71, 87, 101, 120, 141, 171, 179, 220, 243, 268, 288, 304, 316, 359, 377, 443, 499, 628, 710, 730, 742], "permittivity_that_each_adds": [0.12, 0.05, 0.13, 0.14, 0.2, 0.09, 0.14, 0.22, 0.21, 0.56, 0.28, 0.05, 0.0, 0.06, 0.12, 0.32, 0.27, 0.17, 0.19, 0.13, 0.16], "other_optical_frequencies_cm-1": [62, 79, 87, 103, 117, 147, 176, 200, 209, 253, 306, 310, 323, 350, 369, 375, 511, 655, 711, 733, 787], "highest_polar_longitudinal_frequency_cm-1": 825}, "structure": {"cell": {"a": 4.873, "b": 5.241, "c": 8.583, "alpha": 75.7, "beta": 87.54, "gamma": 64.85}, "sites": [["Ag", "1a", 0, 0, 0], ["V", "2i", 0.2379, 0.5244, 0.7252], ["F", "2i", 0.1464, 0.2603, 0.2699], ["F", "2i", 0.1914, 0.2914, 0.6307], ["F", "2i", 0.213, 0.2792, 0.9258], ["F", "2i", 0.2841, 0.7528, 0.5564], ["F", "2i", 0.2956, 0.7362, 0.8612], ["F", "2i", 0.3637, 0.6854, 0.2349]], "relaxed_in": "r²SCAN+rVV10", "starting_structure": "a guess, made by putting other elements into another crystal's structure, and relaxing or resizing it with learned potentials"}, "ground_state": {"method": "r²SCAN+rVV10", "program": "dft", "energy_above_hull_meV_per_atom": 0, "magnetic_order": "ferromagnetic", "kind_of_order_is_decided_in_this_method": false}, "notes_on_the_results": {"notes": ["Light that passes straight through the layers has indices of 1.642 and 1.710, which differ by 0.068.", "For a field straight across the layers the static permittivity is 5.68. Of the 3.61 that the ions add to the mean permittivity, 0.56 comes from the vibration at 268 cm⁻¹ (kinetic energy 59% F and 35% V) and 0.32 from that at 443 cm⁻¹ (94% F). The lowest vibration that adds 0.1 or more is at 71 cm⁻¹ (84% F and 15% Ag), and adds 0.12. The polar vibrations' mean frequency, weighted by what each adds and taken over inverse squares, is 194 cm⁻¹.", "The lowest optical vibration's kinetic energy is 79% F and 21% V, and the highest one's 69% F and 31% V.", "Where the gap without exact exchange is narrow or closed, as it is here, HSE06's electronic permittivity can be far off.", "The structure's symmetry forbids piezoelectricity.", "For comparison, the crystal was relaxed again and calculated wholly in PBEsol, with a U of 5 eV on Ag and 2.4 eV on V, without dispersion forces. Its volume there is 19.2% larger. Its gap on the k-mesh is then 1.75 eV. That gives a mean electronic permittivity of 2.70 and a static one of 5.67, with the lowest vibration at 42 cm⁻¹. That relaxation, and any run in PBEsol with phonons or Berry phases, count in this record's times, but not in its values.", "The remaining notes are on the crystal's structure and ground state.", "The magnetic order is undecided, since the lowest states are too close to rank with confidence."]}, "run_times": {"this_property": ["r²SCAN+rVV10 finite-difference Γ-point phonons with their ground state (15 atoms, 126 k-points, spin-polarised): 14 min on 16 vCPUs (Intel Xeon).", "r²SCAN+rVV10 single point with Berry-phase polarisation, 46 runs (15 atoms, 280 k-points, spin-polarised): 16 to 81 s each on 16 vCPUs, summing to 24 min.", "HSE06 single point (15 atoms, 48 k-points, spin-polarised): 84 s on 16 vCPUs (Intel Xeon).", "HSE06 DFPT permittivity and Born charges with their ground state (15 atoms, 48 k-points, further k-points of its own for the field's response, spin-polarised): 12 min on 32 vCPUs (Intel Xeon).", "PBEsol+U single point, 4 runs (15 atoms, spin-polarised): from 13 s (24 k-points, light settings) to 22 s (60 k-points) on 4 vCPUs (Intel Xeon), summing to 69 s.", "PBEsol+U search for the lowest filling of the orbitals, 2 runs (15 atoms, 18 k-points, spin-polarised, light settings): 16 s each on 4 vCPUs (Intel Xeon).", "PBEsol+U relaxation, 3 runs (15 atoms, spin-polarised): from 5 s (48 k-points, 2 steps) to 52 s (60 k-points, 13 steps) on 16 vCPUs, summing to 69 s.", "PBEsol+U single point with band energies, 2 runs (15 atoms, 196 k-points, spin-polarised): 12 s (bands at 135 k-points) and 23 s (bands at 37 k-points) on 16 vCPUs.", "PBEsol+U DFPT Γ-point phonons, permittivity and Born charges with their ground state (15 atoms, 75 k-points, further k-points of its own for the field's response, spin-polarised): 3.0 min on 16 vCPUs (AMD EPYC).", "Together these used 18 vCPU-hours."]}}